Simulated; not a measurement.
{"formula": "K4SnO4", "space_group": "P-1", "property": "point defect", "of": {"defect": "Sn on K's site", "site": ["K", "2i", 0.2224, 0.4604, 0.1157]}, "method": {"name": "HSE06 supercell at one k-point, with the atoms held where r²SCAN left them after a search in PBEsol, and corrected for its size", "program": "VASP 6.6.1, with our DFT code for the band gap and the permittivities, and pydefect 0.10.1 for the correction"}, "notes": ["VASP then ran HSE06 on three of the defect's structures and on the perfect cell, with the atoms held. Those are the states that were stable in r²SCAN or might become so, and the hybrid hasn't tested any other charge. The valence-band top is the perfect cell's highest level, moved by r²SCAN's step from its k-point to the true top, and the gap of 4.0 eV is HSE06's by our DFT code. These values leave out spin–orbit coupling, which hardly changes the ground state's gap.", "Only the nearest neighbours are listed, so longer bonds may be left out.", "The remaining notes are on the crystal's structure and ground state.", "The gap in r²SCAN is typically 20 to 30% too narrow, by our tests."], "caution": "Some of these results are doubtful; see the notes after them.", "structure": {"cell": {"a": 6.502, "b": 6.516, "c": 9.736, "alpha": 71.77, "beta": 79.76, "gamma": 67.15}, "sites": [["K", "2i", 0.2224, 0.4604, 0.1157], ["K", "2i", 0.2417, 0.2622, 0.5258], ["K", "2i", 0.2573, 0.9129, 0.3314], ["K", "2i", 0.2746, 0.0112, 0.9409], ["Sn", "2i", 0.2785, 0.6549, 0.7467], ["O", "2i", 0.0327, 0.7964, 0.8787], ["O", "2i", 0.1324, 0.66, 0.585], ["O", "2i", 0.4641, 0.3419, 0.8544], ["O", "2i", 0.4679, 0.8468, 0.6921]], "relaxed_in": "r²SCAN", "starting_structure": "a measured one from the Crystallography Open Database"}, "values": {"host_band_gap_eV": 4.01, "stable_charges": null, "transition_levels": [{"charges": "+3/+1", "above_valence_band_eV": 1.46, "below_conduction_band_eV": 2.55}, {"charges": "+1/0", "above_valence_band_eV": null, "below_conduction_band_eV": null}]}, "ground_state": {"method": "r²SCAN", "program": "our DFT code", "energy_above_hull_meV_per_atom": 0, "magnetic_order": "none"}, "notes_on_the_results": {"notes": ["Charges from +3 to +1 were calculated, in a supercell of 54 atoms whose images lie 10.7 Å apart. There, at one mean-value k-point, away from Γ, VASP relaxed 13 defect structures with PBEsol, and then, with r²SCAN, the best at each charge that the defect held. A relaxation stops, often at its first step in the second functional, once it is predicted to gain under 4 meV more in the first or 8 meV in the second, and that gain is counted. One that runs out of steps may have up to 50 meV left. The size correction (after Kumagai and Oba) uses a static permittivity of 6.7 to 8.1 by axis. Of three sites it is on the one that is lowest at a charge of +3, by 0.08 and 0.24 eV in PBEsol. Its other charges were started only there, and on another site its levels may differ. Of the four sites that K has, only three were calculated.", "The study in r²SCAN has these doubts. No charge more negative than +1 was calculated. The defect may rearrange again to take more carriers, so which of those are stable isn't known. The hybrid ran only on its structures, so a level beside a charge of 0 isn't settled here either.", "As the Fermi level rises through the gap, the defect's charge seems to go from +3 to +1, then 0. (+3/+1) lies 1.46 eV above the valence-band top and 2.55 eV below the conduction-band bottom. It takes more than one electron at once (negative U), and there the charge +2 lies 0.18 eV higher. (+1/0) isn't settled: at a charge of 0, its electron might trap itself in so polar a crystal, and no distortion that would trap it was calculated. It isn't known whether the defect can turn negative.", "Counting from the valence-band top, the study from r²SCAN's energies, in the same gap, has (+3/+1) at 1.37 eV; (+1/0) not settled. Not all of that study's levels are settled.", "At a charge of +3, it has 5 O at 2.02 to 2.10 Å, where K had 5 O at 2.72 to 2.90 Å, and lies 0.5 Å off the site, and 4 O atoms have moved 0.7 to 0.9 Å towards the defect's site. At a charge of +1, it has 3 O at 2.13 to 2.18 Å, where K had 5 O at 2.72 to 2.90 Å (of which 2 O are now 2.96 to 3.30 Å away), and one O atom has moved 0.8 Å towards the defect's site.", "HSE06 often makes so wide a gap too narrow, by a few tenths of an eV or, in the widest, by over 2 eV, so levels may lie further from one edge or both than is given, and one just inside the true gap may be missed."], "on_the_method": {"known_error": "This sort of defect wasn't checked systematically, but donors' levels deeper than 0.1 eV were 0.3 eV from measured ones on average, and anion vacancies' 0.5 eV."}}, "run_times": {"this_property": ["Our DFT code, r²SCAN single point (18 atoms, 32 k-points): 11 s on 4 vCPUs (AMD EPYC 9R14).", "Our DFT code, HSE06 single point with band energies (18 atoms, 32 k-points, bands at 1 k-point): 6.8 min on 16 vCPUs (AMD EPYC).", "Our DFT code, r²SCAN single point with band energies (18 atoms, 60 k-points, bands at 4 k-points): 9 s on 16 vCPUs (AMD EPYC).", "Our DFT code, r²SCAN DFPT Γ-point phonons, permittivity and Born charges with their ground state (18 atoms, 32 k-points, further k-points of its own for the field's response): 52 s on 16 vCPUs (AMD EPYC).", "pydefect, finite-size charge corrections, 19 runs: 2 to 3 s each on 4 vCPUs, summing to 39 s.", "Its runs, timed or not, include those on the perfect crystal, and the semilocal search for the defect's structures."]}}